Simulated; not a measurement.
{"formula": "ZnInGaO4", "space_group": "R3m", "property": "a dopant's or impurity's charge states, levels and formation energy", "of": {"defect": "As on Zn's site"}, "series": ["Guests on Zn's site in ZnInGaO4 (R3m)", "As on Zn's site in different crystals"], "results": {"r²SCAN": {"method": {"name": "r²SCAN supercell at one k-point, searched from several starting structures in PBEsol, corrected for its size, and set against HSE06's band edges, with the energies of the states that are stable or nearly so from a larger supercell of 175 atoms", "program": "VASP 6.6.1 for the supercells and the alignment of the band edges, and our DFT code for the host's permittivities, gap in HSE06 and competing phases, with our own scripts for the search, the relaxations and the size correction", "known_error": "As it's run here, against 16 measured levels of s and p elements on a site (12 in Si or Ge), this method was 0.09 eV off on average, or 7% of the gap (34% at worst), where guessing mid-gap is 31% off. That passed our mark. It gave no value for 2 more. The tests of the method as it's run here weren't blind: the calculation, and our rules for which values count, were refined after results on those cases had been seen, though nothing was fitted to them. Formation energies were checked only for 8 interstitial 3d metals in Si, and were 0.43 eV (16%) from measured ones on average, and mostly too low.", "formation_energies": "They are VASP's, all lowered by 0.17 eV, which is our DFT code's difference from it on single points at a charge of +3, each with its own elements. That is because VASP's PAW files here are lighter."}, "values": {"host_band_gap_in_HSE06_eV": 3.03, "stable_charges": null, "transition_levels": [{"charges": "+3/+2", "above_valence_band_eV": null, "below_conduction_band_eV": null}], "formation_energy_with_fermi_level_at_valence_band_top_eV": {"+3": -5.94, "+2": null}, "formation_energy_with_fermi_level_in_mid_gap_eV": -1.4, "growth_for_these_energies": {"favours_the_defect": "most", "chemical_potentials_from_elements_at_0_K_eV": {"As": 0.0, "Zn": -1.0}, "in_equilibrium_with": ["the phases into which the crystal would decompose, in its place", "elemental As", "solid Zn₃As₂O₆ from the Materials Project", "solid ZnO from the Materials Project"]}}, "bader_charges": {"method": "Bader's partition of r²SCAN's density in our DFT code, on VASP's structures and spins, in units of e. They are usually much smaller than formal charges.", "by_the_cell's_charge": {"+3": {"guest": 2.81, "atom_that_it_replaces": 1.32, "nearest_neighbours": [{"element": "O", "count": 4, "mean_charge": -1.24, "in_the_perfect_crystal": -1.31}]}, "+1": {"guest": 1.8, "atom_that_it_replaces": 1.32, "nearest_neighbours": [{"element": "O", "count": 3, "mean_charge": -1.27, "in_the_perfect_crystal": -1.3}]}}}, "second_code": {"method": "Our DFT code repeated the stable states in r²SCAN as single points on VASP's structures and spins, with its own PAW files and its own energies of the elements. It then searched each for a lower electronic state, with the spin free and the atoms held. The structures, the band edges, any change in a larger supercell and any hydrogen-like estimate are taken from the first calculation, so those aren't checked.", "formation_energy_from_the_elements_in_mid_gap": {"dft_eV": -0.4, "difference_as_percent": -71.7}, "search_by_charge": {"+3": "It found no state more than 0.05 eV lower.", "+1": "It found no state more than 0.05 eV lower."}}}, "HSE06": {"method": {"name": "HSE06 supercell at one k-point, with the atoms relaxed from where r²SCAN left them after a search in PBEsol, and corrected for its size, with r²SCAN's changes of energy in a larger supercell of 175 atoms", "program": "Our DFT code, after the semilocal runs in VASP 6.6.1, with our own scripts for the search, the relaxations and the size correction", "known_error": "As it's run here, against 18 measured levels of s and p elements on a site (13 in Si or Ge), this method was 0.08 eV off on average, or 9% of the gap (36% at worst), and mostly too high, where guessing mid-gap is 32% off. That passed our mark. The tests of the method as it's run here weren't blind: the calculation, and our rules for which values count, were refined after results on those cases had been seen, though nothing was fitted to them."}, "values": {"host_band_gap_eV": 3.06, "stable_charges": null, "transition_levels": [{"charges": "+3/+1", "above_valence_band_eV": null, "below_conduction_band_eV": null}, {"charges": "+1/0", "above_valence_band_eV": null, "below_conduction_band_eV": null}]}}, "DD-RSH-CAM": {"method": {"name": "DD-RSH-CAM supercell at one k-point, with the atoms relaxed from where r²SCAN left them after a search in PBEsol, and corrected for its size, with r²SCAN's changes of energy in a larger supercell of 175 atoms", "program": "Our DFT code, after the semilocal runs in VASP 6.6.1, with our own scripts for the search, the relaxations and the size correction", "known_error": "As it's run here, against 16 measured levels of s and p elements on a site (13 in Si or Ge), this method was 0.10 eV off on average, or 10% of the gap (42% at worst), and mostly too high, where guessing mid-gap is 31% off. That passed our mark. It gave no value for 2 more. The tests of the method as it's run here weren't blind: the calculation, and our rules for which values count, were refined after results on those cases had been seen, though nothing was fitted to them."}, "values": {"host_band_gap_eV": 4.49, "stable_charges": null, "transition_levels": [{"charges": "+3/+1", "above_valence_band_eV": null, "below_conduction_band_eV": null}, {"charges": "+1/0", "above_valence_band_eV": null, "below_conduction_band_eV": null}]}}}, "formation_energy_from_the_elements_in_mid_gap": {"about": "The guest comes from its element at 0 K, and any atom that it replaces returns to its own, so no compound limits their chemical potentials. The Fermi level is in the middle of HSE06's gap, and each method has its own lowest charge there. The elements have r²SCAN's structures and magnetic orders in each method, but for weak moments and moves worth under 0.05 eV, and any change that r²SCAN found in a larger supercell is added in each. Unless it's noted otherwise, the r²SCAN and rev-vdW-DF2 values are VASP's, shifted by our DFT code's difference from it on single points in r²SCAN. The HSE06 value comes from the same code and supercells as its levels, with no dispersion forces. The rev-vdW-DF2 value comes from single points in VASP on r²SCAN's structures and spins, at each charge within 0.5 eV of the lowest in r²SCAN. HSE06's and rev-vdW-DF2's formation energies haven't been checked against measurements.", "r²SCAN": {"program": "VASP, shifted towards our DFT code", "charge": 3, "energy_eV": -0.4}, "HSE06": {"program": "our DFT code", "charge": 3, "energy_eV": -0.71, "by_charge_with_fermi_level_at_valence_band_top_eV": {"+3": -5.3}}, "rev-vdW-DF2": {"program": "VASP, shifted towards our DFT code", "charge": 3, "energy_eV": -0.4}, "agreement": {"on_the_sign": "they agree", "spread_eV": 0.31, "spread_as_percent_of_the_mean_size": 62}}, "explaining_quantities": {"about": "These are for the first supercell, and the charges that came out stable, except those whose energy is only an estimate. Each functional relaxes from the last one's structure, and stops once it's predicted to gain under 8 meV more (16 in r²SCAN, after its first step), so distances may be a few hundredths of an Å off its own minimum, or still the last one's. One k-point can split bonds that should be equal, by as much as 6% for a soft centre in a narrow gap, and so a splitting of that size doesn't show a real distortion. A guest's move off its site may be false too. Orbitals are Kohn–Sham ones at the supercell's one k-point, which misses the band edges, and count from that functional's own valence-band top with no correction for the cell's charge, so they aren't transition levels. The nearest atoms needn't all be bonded.", "host_band_edges_on_r²SCAN's_structure_with_the_mean_potentials_aligned": {"r²SCAN": {"valence_band_top_eV": 0.0, "conduction_band_bottom_eV": 1.76}, "HSE06": {"valence_band_top_eV": -0.96, "conduction_band_bottom_eV": 2.07}}, "host_static_permittivity_in_r²SCAN_principal_values": [9.4, 9.4, 13.0], "r²SCAN": {"moments_and_shares": "within VASP's atomic spheres", "nearest_atoms_of_the_replaced_atom_Å": {"O": [1.97, 1.99, 1.99, 1.99]}, "by_charge": {"+3": {"is_settled": false, "nearest_atoms_Å": {"O": [1.72, 1.72, 1.72, 1.74]}, "guest_off_its_site_Å": 0.03, "largest_move_of_a_host_atom_Å": 0.3, "the_cell's_moment_μB": 0, "highest_filled_orbital": {"eV": -0.35, "percent_on_the_guest": 0}, "lowest_empty_orbital": {"eV": 2.39, "percent_on_the_guest": 3}}, "+1": {"is_settled": false, "nearest_atoms_Å": {"O": [1.84, 1.84, 1.84, 2.49]}, "guest_off_its_site_Å": 0.1, "largest_move_of_a_host_atom_Å": 0.65, "the_cell's_moment_μB": 0, "highest_filled_orbital": {"eV": 0.8, "percent_on_the_guest": 18}, "lowest_empty_orbital": {"eV": 2.78, "percent_on_the_guest": 2}}}}, "HSE06": {"moments_and_shares": "Hirshfeld's and Voronoi's, in our DFT code", "nearest_atoms_of_the_replaced_atom_Å": {"O": [1.98, 2.0, 2.0, 2.0]}, "by_charge": {"+3": {"is_settled": false, "nearest_atoms_Å": {"O": [1.7, 1.7, 1.7, 1.72]}, "guest_off_its_site_Å": 0.09, "largest_move_of_a_host_atom_Å": 0.34, "the_cell's_moment_μB": 0, "highest_filled_orbital": {"eV": -0.29, "percent_on_the_guest": 0}, "lowest_empty_orbital": {"eV": 3.77, "percent_on_the_guest": 2}}, "+1": {"is_settled": false, "nearest_atoms_Å": {"O": [1.83, 1.83, 1.84, 2.49]}, "guest_off_its_site_Å": 0.08, "largest_move_of_a_host_atom_Å": 0.65, "the_cell's_moment_μB": 0, "highest_filled_orbital": {"eV": 1.25, "percent_on_the_guest": 23}, "lowest_empty_orbital": {"eV": 4.09, "percent_on_the_guest": 2}}}}, "DD-RSH-CAM": {"moments_and_shares": "Hirshfeld's and Voronoi's, in our DFT code", "nearest_atoms_of_the_replaced_atom_Å": {"O": [1.99, 2.0, 2.0, 2.0]}, "by_charge": {"+3": {"is_settled": false, "nearest_atoms_Å": {"O": [1.69, 1.69, 1.69, 1.7]}, "guest_off_its_site_Å": 0.11, "largest_move_of_a_host_atom_Å": 0.37, "the_cell's_moment_μB": 0, "highest_filled_orbital": {"eV": -0.19, "percent_on_the_guest": 0}, "lowest_empty_orbital": {"eV": 5.27, "percent_on_the_guest": 2}}, "+1": {"is_settled": false, "nearest_atoms_Å": {"O": [1.8, 1.81, 1.81, 2.55]}, "guest_off_its_site_Å": 0.1, "largest_move_of_a_host_atom_Å": 0.67, "the_cell's_moment_μB": 0, "highest_filled_orbital": {"eV": 1.72, "percent_on_the_guest": 29}, "lowest_empty_orbital": {"eV": 5.57, "percent_on_the_guest": 2}}}}}, "structure": {"host": {"relaxed_in": "r²SCAN", "relaxed_by": "our DFT code", "cell": {"a": 3.311, "c": 25.765}, "sites": [["Zn", "3a", 0, 0, 0], ["In", "3a", 0, 0, 0.2157], ["Ga", "3a", 0, 0, 0.4317], ["O", "3a", 0, 0, 0.0977], ["O", "3a", 0, 0, 0.3553], ["O", "3a", 0, 0, 0.5074], ["O", "3a", 0, 0, 0.9235]], "starting_structure": "a calculated one from the Materials Project"}, "defect_in_r²SCAN": {"supercell_vectors_Å": [[-4.966, -8.601, 0.0], [4.966, -8.601, 0.0], [-1.655, -4.779, 8.588]], "the_16_nearest_atoms_from_the_guest_by_charge_Å": {"+3, not settled": [["O", -1.45, -0.82, 0.42], ["O", -0.01, 1.67, 0.42], ["O", 1.44, -0.83, 0.44], ["O", 0.0, 0.0, -1.74], ["O", 0.0, 0.0, 2.43], ["Ga", -0.01, 1.9, 2.7], ["Ga", -1.65, -0.94, 2.7], ["Ga", 1.64, -0.95, 2.73], ["Zn", 1.63, -2.93, -0.01], ["Zn", 3.36, 0.06, -0.01], ["Zn", -1.65, -2.94, 0.06], ["Zn", 1.72, 2.9, 0.06], ["Zn", -1.76, 2.92, 0.0], ["Zn", -3.41, 0.06, 0.0], ["In", -1.7, -0.97, -2.98], ["In", -0.01, 1.96, -2.98]], "+1, not settled": [["O", -0.24, 0.15, -1.82], ["O", -0.16, 1.77, 0.48], ["O", -1.62, -0.73, 0.49], ["O", 0.03, -0.01, 2.49], ["O", 2.13, -1.22, 0.85], ["Ga", -1.66, -0.88, 2.66], ["Ga", -0.06, 1.89, 2.66], ["Zn", -1.7, -2.84, 0.08], ["Zn", 1.62, 2.9, 0.07], ["Ga", 1.74, -0.99, 2.65], ["Zn", 1.66, -2.89, 0.05], ["Zn", 3.35, 0.03, 0.05], ["Zn", -1.78, 2.9, 0.01], ["Zn", -3.41, 0.12, 0.01], ["In", 1.6, -0.92, -3.0], ["In", -1.77, -0.92, -3.0]]}}}, "notes": {"on all the methods": ["Charges from +3 to +1 were calculated, in a supercell of 63 atoms whose images lie 9.9 Å apart. There, at one mean-value k-point, away from Γ, VASP relaxed 32 defect structures with PBEsol, and then, with r²SCAN, the best at each charge that the defect held. A relaxation stops, often at its first step in the second functional, once it is predicted to gain under 4 meV more in the first or 8 meV in the second (16 after its first step), and that gain is counted. One that runs out of steps may have up to 50 meV left. The size correction (after Kumagai and Oba) uses a static permittivity of 9.4 to 13.0 by axis. Of the structures in PBEsol, 16 began from random distortions, at charges of +3 and +1. Where PBEsol left other forms near the best there, the lowest few were relaxed in r²SCAN too. Last, four in PBEsol began from the best structure of a nearby charge. That stage found no clearly lower state that is counted. Since the first supercell's size can decide between close structures, one more of them, at a charge of +1, was relaxed in r²SCAN in a larger one too. No clearly lower state came of that.", "Only the nearest neighbours are listed, so longer bonds may be left out.", "Every value leaves out spin–orbit coupling, which in r²SCAN narrows the host's gap by 0.02 eV (1%).", "The host was relaxed with its symmetry kept. On a coarser k-mesh that both codes took, VASP's gap with the supercell's PAW files differs from our DFT code's in HSE06 by −0.051 eV (−1.7%), and in DD-RSH-CAM by −0.065 eV (−1.5%). The conduction-band bottom is set by our DFT code's gap, so depths below it from VASP's cells would change by as much against VASP's own.", "DD-RSH-CAM's share of exact exchange comes from the electronic permittivity in r²SCAN, and wasn't made self-consistent. Fitted to the screening in the random-phase approximation on r²SCAN's bands, its inverse range is 1.45 Å⁻¹.", "The search can still miss a lower structure. In 91 settled defects of a random sample, twelve further random starting structures at each charge that they held lowered the least energy at some Fermi level by over 0.1 eV in 11, in r²SCAN's first supercell. The median of those falls was 0.4 eV (17% of the gap), and the largest 1.9 eV. Counting unstable charges too, 27 of 424 states fell by over 0.1 eV. This record's values include no such further random structures.", "To scale any error here, 0.1 eV is 3.3% of this crystal's gap in HSE06. The tests and other runs of ours that the methods' notes cite mostly used earlier builds of the programs."], "on r²SCAN": ["Aligned by the mean electrostatic potential, HSE06's valence-band top lies 0.96 eV below r²SCAN's, and its conduction-band bottom 0.32 eV above r²SCAN's, whose gap is 1.76 eV with the supercell's settings. Unless it is said below, a deep level stays put while those edges move, so its depth changes by that edge's shift.", "With r²SCAN, VASP also relaxed the states that are stable or nearly so in a larger supercell, of 175 atoms whose images lie 12.8 Å apart, and corrected them likewise. That changed their energies by −0.24 eV at +3 and +0.08 eV at +1. The results include those changes, while the structures are the first cell's. Any other charge takes the change of the nearest one that was repeated. Counting from the valence-band top, the first cell alone gave (+3/+1) unsettled at 2.28 eV; (+1/0) shallow, about 0.029 eV from the conduction-band bottom by a hydrogen-like model. Not all of that is settled. A still larger cell might move the formation energy by up to as much again, either way.", "The level (+3/+2) isn't settled: at a charge of +2, the search for a trapped electron found, as its lowest, one that has at most a quarter of its orbital on any one atom, and whose depth this method can't give. Such a carrier can still be a small polaron that one atom shares with its neighbours. By r²SCAN or r²SCAN+rVV10, with the self-interaction taken out, most that we examined had over two thirds of their orbital on seven atoms. Whatever that state's energy, the charges +3 and +1 cross 2.44 eV above the valence-band top and 0.59 eV below the conduction-band bottom.", "At a charge of +3, it has 4 O at 1.73 Å, where Zn had 4 O at 1.99 Å. At a charge of +1, it has 3 O at 1.84 Å, where Zn had 4 O at 1.99 Å (of which 1 O is now 2.60 Å away).", "These energies put the crystal 22 meV per atom above its competing phases of other formulas, which is within the functional's error, so it is taken as level with them, which narrows the chemical potentials' range or fixes them.", "No run was made at a negative charge, since the search stops where PBEsol shows no level of the defect's own for more electrons, so such a state isn't ruled out.", "These further numbers aren't settled. A state at a charge of +2 isn't counted, since a carrier might trap itself more deeply. If it is counted, then by r²SCAN's own states, at +3, +2 and +1, (+3/+2) lies 0.11 eV inside the conduction band. A carrier in a wide orbital is counted from its band edge there, and moves with it from r²SCAN to HSE06. The energy of an electron in a wide orbital depends on the cell. At its one k-point, the perfect crystal's lowest empty level lies 0.97 eV above the conduction-band bottom. At a charge of +2 the search for a trapped electron found one that is bound by 0.73 eV, but only 23% of it lies on its leading atom. The distortion that traps the electron costs 1.46 eV, so that its light would peak at 0.84 eV.", "Whether a charge more negative than +2 is stable isn't known, since that turns on an energy that this method can't give.", "These numbers aren't settled, and are only for information. The charges that came out stable are +3, +1 and 0. With the Fermi level at the valence-band top, the formation energy came out at −3.16 eV or less at a charge of +2, −1.06 eV at +1 and 1.94 eV at 0. A bound isn't a run's energy, but that of the next charge with a weakly bound carrier added. Counted from the valence-band top, the runs put the level (+3/+1) at 2.44 eV and the level (+1/0) at 3.00 eV.", "O₂ is taken as no richer than at 1000 K and 1 bar, and all else is at 0 K. With the Fermi level less than 1.98 eV above the valence-band top its energy is below zero, so it would form until it had pushed the Fermi level back.", "The size correction reaches 2.1 eV in the first supercell, so the energy at a charge of +3 is less sure. HSE06 often makes so wide a gap too narrow, by a few tenths of an eV or, in the widest, by over 2 eV, so levels may lie further from one edge or both than is given, and one just inside the true gap may be missed. The edges' error also passes into the formation energies of charged states, and of those with a shallow or localised carrier.", "The chemical potentials rest on energies at 0 K in r²SCAN, by our DFT code, of the elements, the host and any competing phases, each relaxed within its symmetry and searched for lower magnetic states in small cells. Those phases were picked from lists of known and predicted crystals by earlier calculations and learned potentials' estimates, so one may have been missed. Unmeasured cells that seem to be only the host with a little of the guest weren't counted."], "on HSE06": ["Our DFT code then relaxed the perfect cell and three of the defect's structures in HSE06, on the same lattice. The perfect cell's atoms moved by up to 0.01 Å, which gained 0.02 eV, and the defect's structures were given the same moves beforehand. The valence-band top and the gap of 3.06 eV are HSE06's by our DFT code for the crystal's own cell, whose atoms were relaxed likewise, but on a k-mesh and with its symmetry kept. That widened the gap by 0.03 eV.", "The study in r²SCAN has these doubts. Whether a charge more negative than +2 is stable isn't known, since that turns on an energy that this method can't give. The hybrid started only from its structures, so a level beside a charge of 0 isn't settled here either.", "At each structure's end our DFT code searched for a lower electronic state, with the net spin free. The atoms were held in that search, so it can miss a state that is lower only once they have moved. For the states that count it found none more than 0.03 eV lower.", "With r²SCAN, VASP also relaxed the states that are stable or nearly so in a larger supercell, of 175 atoms whose images lie 12.8 Å apart, and corrected them likewise. That changed their energies by −0.24 eV at +3 and +0.08 eV at +1. HSE06 wasn't run in that cell, and its energies at those charges are given the same changes. Any other charge takes the change of the nearest one that was repeated.", "As the Fermi level rises through the gap, the defect's charge seems to go from +3 to +1, then 0. (+3/+1) isn't settled: at a charge of +2, the search for a trapped electron found, as its lowest, one that has at most a quarter of its orbital on any one atom, and whose depth this method can't give. Such a carrier can still be a small polaron that one atom shares with its neighbours. By r²SCAN or r²SCAN+rVV10, with the self-interaction taken out, most that we examined had over two thirds of their orbital on seven atoms. Whatever that state's energy, the charges +3 and +1 cross 2.67 eV above the valence-band top and 0.39 eV below the conduction-band bottom. The charge of +1 may not be stable at all, since the state at a charge of +2 may lie lower. (+1/0) is shallow: no supercell had that charge, and a hydrogen-like model with a calculated band mass of 0.23 free-electron masses binds it by roughly 0.029 eV. No negative state was found to be stable in the gap.", "Counting from the valence-band top, the study from r²SCAN's energies, in HSE06's gap of 3.03 eV on r²SCAN's structure, has (+3/+1) unsettled at 2.44 eV; (+1/0) shallow, about 0.029 eV from the conduction-band bottom by a hydrogen-like model. Not all of that study's levels are settled.", "At a charge of +3, it has 4 O at 1.71 Å, where Zn had 4 O at 1.99 Å. At a charge of +1, it has 3 O at 1.83 Å, where Zn had 4 O at 1.99 Å (of which 1 O is now 2.60 Å away).", "In HSE06 some of the charge is in a band at a charge of +2, so that state is left out.", "The defect's own relaxation in HSE06 gained 0.07 eV at +3 and 0.03 eV at +1.", "No run was made at a charge of 0, so a deeper state there isn't ruled out. No run was made at a negative charge, since the search stops where PBEsol shows no level of the defect's own for more electrons, so such a state isn't ruled out.", "These further numbers aren't settled. A state at a charge of +2 isn't counted, since some of the charge is in a band. If it is counted, then by HSE06's own states, at +3, +2 and +1, (+3/+2) lies 0.03 eV inside the conduction band. The energy of an electron in a wide orbital depends on the cell. At its one k-point, the perfect crystal's lowest empty level lies 0.99 eV above the conduction-band bottom, and the electron gains up to 0.18 eV by exchange with itself.", "HSE06 often makes so wide a gap too narrow, by a few tenths of an eV or, in the widest, by over 2 eV, so levels may lie further from one edge or both than is given, and one just inside the true gap may be missed."], "on DD-RSH-CAM": ["Our DFT code then relaxed the perfect cell and three of the defect's structures in DD-RSH-CAM, on the same lattice. The perfect cell's atoms moved by up to 0.02 Å, which gained 0.06 eV, and the defect's structures were given the same moves beforehand. The valence-band top and the gap of 4.49 eV are DD-RSH-CAM's by our DFT code for the crystal's own cell, whose atoms were relaxed likewise, but on a k-mesh and with its symmetry kept. That widened the gap by 0.06 eV. DD-RSH-CAM's share of exact exchange falls from 100% at short range to 24% at long range, which is the inverse of the crystal's electronic permittivity, and is half way between at 0.3 Å.", "The study in r²SCAN has these doubts. Whether a charge more negative than +2 is stable isn't known, since that turns on an energy that this method can't give. The hybrid started only from its structures, so a level beside a charge of 0 isn't settled here either.", "At each structure's end our DFT code searched for a lower electronic state, with the net spin free. The atoms were held in that search, so it can miss a state that is lower only once they have moved. For the states that count it found none more than 0.03 eV lower.", "With r²SCAN, VASP also relaxed the states that are stable or nearly so in a larger supercell, of 175 atoms whose images lie 12.8 Å apart, and corrected them likewise. That changed their energies by −0.24 eV at +3 and +0.08 eV at +1. DD-RSH-CAM wasn't run in that cell, and its energies at those charges are given the same changes. Any other charge takes the change of the nearest one that was repeated.", "As the Fermi level rises through the gap, the defect's charge seems to go from +3 to +1, then 0. (+3/+1) isn't settled: at a charge of +2, the search for a trapped electron found, as its lowest, one that has at most a quarter of its orbital on any one atom, and whose depth this method can't give. Such a carrier can still be a small polaron that one atom shares with its neighbours. By r²SCAN or r²SCAN+rVV10, with the self-interaction taken out, most that we examined had over two thirds of their orbital on seven atoms. Whatever that state's energy, the charges +3 and +1 cross 3.96 eV above the valence-band top and 0.52 eV below the conduction-band bottom. The charge of +1 may not be stable at all, since the state at a charge of +2 may lie lower. (+1/0) is shallow: no supercell had that charge, and a hydrogen-like model with a calculated band mass of 0.23 free-electron masses binds it by roughly 0.029 eV. No negative state was found to be stable in the gap.", "Counting from the valence-band top, the study from r²SCAN's energies, in HSE06's gap of 3.0 eV, has (+3/+1) unsettled at 2.44 eV; (+1/0) shallow, about 0.029 eV from the conduction-band bottom by a hydrogen-like model. Not all of that study's levels are settled.", "At a charge of +3, it has 4 O at 1.69 Å, where Zn had 4 O at 2.00 Å. At a charge of +1, it has 3 O at 1.81 Å, where Zn had 4 O at 2.00 Å (of which 1 O is now 2.66 Å away).", "In DD-RSH-CAM some of the charge is in a band at a charge of +2, so that state is left out.", "The defect's own relaxation in DD-RSH-CAM gained 0.18 eV at +3 and 0.08 eV at +1.", "No run was made at a charge of 0, so a deeper state there isn't ruled out. No run was made at a negative charge, since the search stops where PBEsol shows no level of the defect's own for more electrons, so such a state isn't ruled out.", "These further numbers aren't settled. A state at a charge of +2 isn't counted, since some of the charge is in a band. If it is counted, then by DD-RSH-CAM's own states, at +3, +2 and +1, the metastable (+3/+2) lies 0.21 eV below the conduction-band bottom. The energy of an electron in a wide orbital depends on the cell. At its one k-point, the perfect crystal's lowest empty level lies 1.03 eV above the conduction-band bottom, and the electron gains up to 0.48 eV by exchange with itself.", "In our tests on oxides of Zn, Cd or main-group metals, DD-RSH-CAM's gap was usually wider than the measured one, in nine of them by 0.7 eV on average. So this gap may be too wide, and levels may lie nearer one edge or both than is given."]}, "run_times": ["HSE06 single point, with a search for lower states, in our DFT code (63 atoms): 171 s on 8 vCPUs (AMD EPYC).", "HSE06 relaxation, with a search for lower states, in our DFT code (63 atoms): 124 s on 8 vCPUs (AMD EPYC).", "HSE06 band edges of the host in our DFT code (7 atoms): 11 s on 16 vCPUs (AMD EPYC).", "HSE06 relaxation of the host's own cell in our DFT code (7 atoms): 36 s on 8 vCPUs (AMD EPYC).", "HSE06 band edges of the host in our DFT code (7 atoms): 19 s on 8 vCPUs (AMD EPYC).", "HSE06 relaxation, with a search for lower states, in our DFT code, 3 runs (63 atoms): 14 to 25 s each on one H200.", "DD-RSH-CAM single point, with a search for lower states, in our DFT code (63 atoms): 296 s on 8 vCPUs (AMD EPYC).", "DD-RSH-CAM relaxation, with a search for lower states, in our DFT code (63 atoms): 214 s on 8 vCPUs (AMD EPYC).", "DD-RSH-CAM band edges of the host in our DFT code (7 atoms): 19 s on 16 vCPUs (AMD EPYC).", "DD-RSH-CAM relaxation of the host's own cell in our DFT code (7 atoms): 60 s on 8 vCPUs (AMD EPYC).", "DD-RSH-CAM band edges of the host in our DFT code (7 atoms): 63 s on 8 vCPUs (Intel Xeon).", "DD-RSH-CAM relaxation, with a search for lower states, in our DFT code, 3 runs (63 atoms): 26 to 36 s each on one H200.", "HSE06 single point of a reference in our DFT code, 2 runs (2 atoms): 28 to 57 s each on 8 vCPUs (AMD EPYC).", "r²SCAN single point, with a search for lower states, in our DFT code, 3 runs (63 atoms): 30 to 39 s each on 8 vCPUs (AMD EPYC).", "r²SCAN single point of a reference in our DFT code, 2 runs (2 atoms): 6 s each on 8 vCPUs (AMD EPYC)."]}